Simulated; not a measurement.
{"formula": "Ca3MgAu4", "space_group": "P4/mmm", "property": "plasma frequency and Fermi velocity", "method": {"name": "r²SCAN", "program": "The DFT code and BoltzTraP2 26.3.1", "known_error": "In our tests on 28 metals, its plasma frequencies missed the measured ones by 13% in the median and were mostly too high, most of all in the magnets Fe and FeSn, at 1.7 and 2.6 times the measured."}, "notes": ["BoltzTraP2 interpolated the bands from 1890 irreducible k-points. The sums over the Fermi surface are at 300 K, without spin–orbit coupling. The plasma frequency is Drude's, unscreened. All electrons are taken to have one mean free path λ, which isn't calculated. Correlations that make electrons heavier are left out."], "structure": {"cell": {"a": 3.54, "c": 14.042}, "sites": [["Ca", "1a", 0, 0, 0], ["Ca", "2g", 0, 0, 0.2618], ["Mg", "1b", 0, 0, 0.5], ["Au", "2h", 0.5, 0.5, 0.131], ["Au", "2h", 0.5, 0.5, 0.3961]], "relaxed_in": "r²SCAN", "starting_structure": "a calculated one from the Alexandria database"}, "values": {"plasma_frequency_eV": 6.18, "rms_fermi_velocity_1e5_m_per_s": 7.65, "resistivity_times_mean_free_path_1e-16_ohm_m2": 10.9, "lowest_plasma_frequency_eV": 5.8, "highest_plasma_frequency_eV": 6.36, "resistivity_times_mean_free_path_along_best_axis_1e-16_ohm_m2": 10.7, "resistivity_times_mean_free_path_along_worst_axis_1e-16_ohm_m2": 11.4}, "ground_state": {"method": "r²SCAN", "program": "dft", "energy_above_hull_meV_per_atom": 37, "magnetic_order": "none"}, "notes_on_the_results": {"notes": ["The plasma frequency is 6.36 eV in the ab plane and 5.80 along c, with a root mean square of 6.18. On their own k-mesh, these sums have 0.55 states per eV and atom at the Fermi level.", "The resistivity times λ is 10.7 × 10⁻¹⁶ Ω m² in the ab plane and 11.4 along c, with a harmonic mean of 10.9."]}, "run_times": {"this_property": ["r²SCAN single point with band energies, 2 runs (8 atoms, 256 k-points): 16 s (bands at 128 k-points) and 20 s (bands at 57 k-points) on 4 vCPUs.", "r²SCAN single point with band energies, 8 runs (8 atoms, 256 k-points): from 7 s (bands at 300 k-points) to 20 s (bands at 945 k-points) on 16 vCPUs (AMD EPYC), summing to 1.8 min.", "BoltzTraP2, band interpolation and Boltzmann transport, 5 runs (8 atoms, 6 bands): from 10 s (57 irreducible k-points) to 44 s (1,890 irreducible k-points) on 4 vCPUs (AMD EPYC), summing to 1.7 min.", "Together these used 39 vCPU-minutes."]}}